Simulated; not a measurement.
{"property": "core-level binding energies and their shifts (XPS)", "molecule": "AuMe3(PMe3)", "molecule_name": "trimethyl(trimethylphosphine)gold", "structure_from": "One conformer of a single free molecule, which r²SCAN+rVV10 in our DFT code relaxed from the learned potential OrbMol's. Some such vapours are largely dimers, and some of these compounds may never have been made.", "definition": "A binding energy is the energy that takes one electron out of that atom's core shell, with the other electrons relaxed and the nuclei held, as in the main line of an X-ray photoelectron spectrum (XPS). It counts from the vacuum level. A shift is this line less the other, so that a positive one is a higher binding energy. Its initial-state part is the change in the depth of the shell's Kohn–Sham level without a hole, and its final-state part is the rest, which is negative where the hole is better screened. Satellites, multiplets and vibrations are left out.", "method": "Plane-wave PAW DFT in VASP 6.6.1, in r²SCAN, HSE06, RPBE and PBEsol, all on that one structure, with a cutoff of 450 eV, real-space projectors, Gaussian smearing of 0.05 eV and a cube 18 Å wide, with the Coulomb kernel cut off. The PAW files are Au, C, H and P_GW. Each energy is the difference of two self-consistent total energies, with and without the hole (ΔSCF). The hole is spherical and has no spin, and the rest of the core is frozen. The runs have no spin. The electron leaves the molecule. With a hole the bands' fillings are held, with few or no empty bands, so VASP's warnings of too few bands and of their order are expected. The energy is minimised until a step gains under 3 meV, or for at most 40 steps (twice, if those still gain over 30), in PBEsol from the ground state's orbitals, and then in each other functional from the last one's. That aims at the state which grows out of the ground state, though where the hole pulls an empty level down, electrons can drift into it. Charges are Bader's, from critic2, and count the hole's own. They're only a rough guide to a shift, since a hole makes its atom's basin swell, and the border between two atoms of one element moves easily.", "scale": "The calculation gives only differences, so each functional is made to match one measured line of each element, which no shift depends on: Au 4f7/2 at 84 eV from the Fermi level in gold (as given by the X-Ray Data Booklet), with HSE06 made to match r²SCAN on AuMe3(PMe3) gas instead; C 1s at 290.84 eV in CH4 gas (as given by Wang and Chong, 2025); P 2p3/2 at 137.04 eV in PH3 gas (our estimate from the 136.87 eV of Perry et al., 1974, on a later calibration). ", "known_errors": "Our lab check was on free molecules. r²SCAN missed 90 measured shifts between two gases or two atoms of one by 0.14 eV on average, or 7% of their mean size (HSE06 by 0.16 eV, RPBE by 0.21 eV and PBEsol by 0.17 eV), and by 0.8 at most, and had the right sign in 86 of the 86 of 0.2 eV or more. That met our own marks. It didn't cover all of this molecule's elements. A transition metal's own line in a compound is less sure: r²SCAN missed 6 measured shifts of Ti, Cr, Fe and Co between gases by 0.45 eV on average, or 18% (HSE06 by 0.30 eV). The scale of Au is set in a metallic crystal, and carries over to other materials less well. On such scales r²SCAN's binding energies of gases were off from measurements by -0.1 to +0.1 eV for Sn, -1.2 to -0.3 eV for Ti, -1.1 to -0.3 eV for Cr, +0.3 to +0.4 eV for Fe and +0.2 to +0.9 eV for Co (at most 0.3%), and no other element was tested. A distance between such a line and another element's has that error too, and shifts between like compounds should be surer. On the molecules by which we chose the PAW files, r²SCAN's shifts differed on average from those of all-electron PySCF, whose whole core relaxes, by 0.02 eV for Au (3%; 3 molecules; 0.05 eV in the final-state part alone), 0.05 eV for C (1%; 10 molecules; 0.03 eV in the final-state part alone) and 0.25 eV for P (7%; 6 molecules; 0.10 eV in the final-state part alone). A line also depends on its structure: bonds 0.02 Å shorter moved one molecule's Hf 4f by 0.22 eV.", "lines": [{"line": "Au 4f7/2", "atom": "Au1", "which_is": "Au bonded to 3 C and P", "atoms_like_it_with_itself": 1, "bond_lengths_ang": {"C": [2.07, 2.12, 2.12], "P": [2.32]}, "binding_energy_eV": {"r²SCAN": 90.91, "HSE06": 90.91, "RPBE": 90.78, "PBEsol": 90.83}, "in_r²SCAN": {"bader_charge_without_and_with_the_hole_e": [0.26, 0.5]}}, {"line": "C 1s", "atom": "C2", "which_is": "C bonded to 3 H and Au", "atoms_like_it_with_itself": 3, "bond_lengths_ang": {"H": [1.09, 1.09, 1.09], "Au": [2.12]}, "binding_energy_eV": {"r²SCAN": 288.63, "HSE06": 288.66, "RPBE": 288.62, "PBEsol": 288.77}, "shifts": [{"from": "free CH4's C bonded to 4 H", "eV": {"r²SCAN": -2.21, "HSE06": -2.18, "RPBE": -2.22, "PBEsol": -2.07}, "initial-state_part_in_r²SCAN_eV": -0.55, "final-state_part_in_r²SCAN_eV": -1.66}], "in_r²SCAN": {"bader_charge_without_and_with_the_hole_e": [-0.12, -1.08], "range_of_the_like_atoms'_initial-state_shifts_from_this_one_eV": [-0.05, 0.08]}}, {"line": "C 1s", "atom": "C3", "which_is": "C bonded to 3 H and P", "atoms_like_it_with_itself": 3, "bond_lengths_ang": {"H": [1.09, 1.09, 1.09], "P": [1.82]}, "binding_energy_eV": {"r²SCAN": 290.82, "HSE06": 290.85, "RPBE": 290.75, "PBEsol": 290.82}, "shifts": [{"from": "free CH4's C bonded to 4 H", "eV": {"r²SCAN": -0.02, "HSE06": 0.01, "RPBE": -0.09, "PBEsol": -0.02}, "initial-state_part_in_r²SCAN_eV": 1.12, "final-state_part_in_r²SCAN_eV": -1.14}], "in_r²SCAN": {"bader_charge_without_and_with_the_hole_e": [-0.66, -1.35]}}, {"line": "P 2p3/2", "atom": "P4", "which_is": "P bonded to 3 C and Au", "atoms_like_it_with_itself": 1, "bond_lengths_ang": {"C": [1.82, 1.82, 1.82], "Au": [2.32]}, "binding_energy_eV": {"r²SCAN": 136.85, "HSE06": 136.92, "RPBE": 136.76, "PBEsol": 136.86}, "shifts": [{"from": "free PH3's P bonded to 3 H", "eV": {"r²SCAN": -0.19, "HSE06": -0.12, "RPBE": -0.28, "PBEsol": -0.18}, "initial-state_part_in_r²SCAN_eV": 1.05, "final-state_part_in_r²SCAN_eV": -1.24}], "in_r²SCAN": {"bader_charge_without_and_with_the_hole_e": [1.85, 0.45]}}], "agreement_of_the_functionals": {"shifts_whose_sign_they_agree_on": 2, "shifts_whose_sign_they_disagree_on": 0, "other_shifts_within_0.1_eV_of_zero_in_one_or_more": 1, "their_mean_span": "0.14 eV, or 17% of the shifts' mean size"}, "structure": {"about": "In Å. The atoms with lines are numbered.", "atoms": ["Au1 0.00 0.00 0.00", "C2 -1.57 1.03 0.99", "C3 -2.08 -2.52 1.18", "P4 -0.38 -1.89 1.30", "H -2.07 0.49 1.80", "H -2.33 1.30 0.26", "H -1.16 1.96 1.41", "C 0.30 1.71 -1.14", "H -0.40 2.49 -0.88", "H 0.19 1.44 -2.19", "H 1.32 2.05 -0.98", "C 1.59 -0.90 -1.07", "H 2.39 -1.20 -0.39", "H 1.25 -1.80 -1.59", "H 2.00 -0.22 -1.81", "C -0.15 -1.58 3.08", "C 0.64 -3.36 1.00", "H -0.79 -0.75 3.39", "H -0.40 -2.47 3.67", "H 0.89 -1.31 3.26", "H 1.69 -3.11 1.13", "H 0.50 -3.69 -0.03", "H 0.37 -4.17 1.68", "H -2.23 -3.37 1.85", "H -2.26 -2.84 0.15", "H -2.78 -1.72 1.42"]}, "run_times": ["the ground state of a molecule in VASP, in PBEsol and then RPBE and then r²SCAN and then HSE06 (26 atoms): 450 s on 16 vCPUs (AMD EPYC).", "a core hole of a molecule in VASP, in PBEsol and then RPBE and then r²SCAN and then HSE06, 4 runs (26 atoms): 257 to 319 s each on 16 vCPUs (AMD EPYC)."]}